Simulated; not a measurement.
{"formula": "K6InTe4Cl", "space_group": "P6_3mc", "property": "refractive index and optical absorption", "method": {"name": "r²SCAN+rVV10 by independent particles, moved to HSE06's gap, without excitons, local fields, phonons or spin–orbit coupling", "program": "dft", "known_error": "In our tests on 54 crystals with direct gaps over 1.2 eV, it missed the refractive index measured below the gap by 3% on average, while Abbe numbers were about a quarter too high, and absorption near the edge was often only half the measured."}, "notes": ["If p, d or f levels of Te form a band edge, spin–orbit coupling mixes them, which can shrink the spread between polarisations.", "The onsets share the error of HSE06's gap. In our tests on 150 semiconductors to which it gave 1 to 4 eV, HSE06 missed the measured gap by 0.3 eV on average, and was up to about 1 eV too narrow in ionic ones.", "The remaining notes are on the crystal's structure and ground state.", "The gap in r²SCAN+rVV10 is typically 20 to 30% too narrow, by our tests.", "With spin–orbit coupling a gap in r²SCAN+rVV10 is usually too narrow, so it needn't be nearer the real one than the gap without."], "caution": "Some of these results are doubtful; see the notes after them.", "structure": {"cell": {"a": 11.31, "c": 7.908}, "sites": [["K", "6c", 0.1244, 0.8756, 0], ["K", "6c", 0.4805, 0.5195, 0.2989], ["In", "2b", "1/3", "2/3", 0.6824], ["Te", "2b", "1/3", "2/3", 0.0361], ["Te", "6c", 0.1979, 0.8021, 0.5752], ["Cl", "2a", 0, 0, 0.2571]], "relaxed_in": "r²SCAN+rVV10", "starting_structure": "a measured one from the Crystallography Open Database"}, "values": {"refractive_index_at_long_wavelengths": 2.08, "electronic_permittivity": 4.31, "refractive_index_at_589_nm": 2.21, "refractive_index_at_589_nm_by_polarisation": {"across c": 2.21, "along c": 2.22}, "birefringence_at_long_wavelengths": 0.005, "birefringence_at_589_nm": 0.011, "abbe_number": 9.7, "onset_of_direct_absorption_at_1_per_μm_eV": 2.98, "onset_above_band_gap_eV": 0.08, "onset_of_direct_absorption_at_10_per_μm_eV": 3.44, "direct_absorption_at_589_nm_per_μm": 0, "efficiency_of_an_ideal_solar_cell_0.5_μm_thick_by_direct_absorption_percent": 4.8}, "ground_state": {"method": "r²SCAN+rVV10", "program": "dft", "energy_above_hull_meV_per_atom": 0, "magnetic_order": "none"}, "notes_on_the_results": {"notes": ["Every transition is moved up by 0.37 eV, which makes the least direct gap 2.90 eV, as in HSE06. That is also its band gap.", "The transition across r²SCAN+rVV10's least direct gap, at Γ, is allowed: its Kane energy 2|p|²/m is 2.02 eV, as a mean over polarisations (0.00 across c and 6.1 along c).", "Some polarisation reaches 1 per μm at 2.91 eV, and at 3.13 eV all of them do, a spread of 0.22 eV. By axis, it is first reached at 3.13 eV across c and 2.91 eV along c.", "Up to 10 eV, the mean ε₂, smoothed by 0.1 eV, has peaks of 2.9 at 3.7 eV, 2.6 at 4.3 eV and 11 at 5.1 eV.", "Sunlight (AM1.5G) offers 2.4 mA/cm² above the band gap of 2.90 eV, of which a film 500 nm thick on a mirror, with no reflection at its front, absorbs 2.0. With only the radiative loss of a perfect absorber with that gap, a film's efficiency would be 4.8%.", "Spin–orbit coupling, which is left out, narrows the least direct gap by 0.20 eV, and may move the onsets by as much. The Abbe number would be lower, with the edge so near to blue light.", "The remaining notes are on the crystal's structure and ground state.", "The ground state's band edges weren't searched for again with spin–orbit coupling, so its gap with that may be too wide."]}, "run_times": {"this_property": ["HSE06 single point with band energies (24 atoms, 12 k-points, bands at 4 k-points): 48 s on 32 vCPUs (AMD EPYC).", "r²SCAN+rVV10 single point with independent-particle optics (24 atoms, 36 k-points, 286 bands, k·p interpolation between the k-points): 3.8 min on 4 vCPUs (AMD EPYC).", "r²SCAN+rVV10 single point with independent-particle optics (24 atoms, 36 k-points, 1 k-point for the optics, 59 empty bands): 42 s on 16 vCPUs (AMD EPYC).", "Together these used 52 vCPU-minutes."]}}